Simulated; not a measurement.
{"series": "Ions by the loss of OEt from Si(OEt)ₙ, in the gas", "what_changes": "the number of OEt ligands, n", "about": "These values are gathered from the members' own records, and the series may have further members that aren't given here. A pair of members is compared in the methods that have both. The methods disagree on it if two put it in opposite orders, each by more than any stated margin, and it's otherwise too close to tell if one is within that margin. Signs are counted likewise. A percentage is null where the mean size is within the margin. Agreement between methods doesn't show that they're right.", "quantities": [{"quantity": "the threshold at 0 K of dissociative attachment, with the electron on what is lost, in eV", "methods_and_checks": ["A threshold is the least energy that an electron has to bring for the parts at rest, with no barrier or resonance calculated, and a negative one means that the step gives out energy. Single points in PySCF, in a triple-zeta basis with diffuse functions (quadruple zeta for CCSD(T)), on ωB97X-D3(BJ) structures, with a shared spin–orbit shift and, unless the value is vertical, zero-point energy. A member may never have been made. Each ion has the lowest form that any start reached. Other isomers weren't searched for, and may lie lower. Thresholds of attachment aren't checked against measurements."], "members": [{"member": "e⁻ + Si(OEt) → Si + OEt⁻", "ωB97M-V": 2.98, "PBE0-D3(BJ)": 2.91, "r²SCAN-D4": 2.86, "B2GP-PLYP-D3(BJ)": 2.94, "CCSD(T)": 2.89}, {"member": "e⁻ + Si(OEt)2 → Si(OEt) + OEt⁻", "ωB97M-V": 3.22, "PBE0-D3(BJ)": 3.04, "r²SCAN-D4": 2.99, "B2GP-PLYP-D3(BJ)": 3.14, "CCSD(T)": 3.16}, {"member": "e⁻ + Si(OEt)3 → Si(OEt)2 + OEt⁻", "ωB97M-V": 1.05, "PBE0-D3(BJ)": 1.3, "r²SCAN-D4": 1.38, "B2GP-PLYP-D3(BJ)": 1.25}, {"member": "e⁻ + Si(OEt)4 → Si(OEt)3 + OEt⁻", "ωB97M-V": 3.82, "PBE0-D3(BJ)": 3.55, "r²SCAN-D4": 3.45, "B2GP-PLYP-D3(BJ)": 3.71}], "agreement": {"margin": 0.05, "all methods": {"on_each_member's_sign": {"agree": 4, "disagree": 0}, "on_each_pair's_order": {"agree": 6, "disagree": 0}}, "PBE0-D3(BJ) against ωB97M-V": {"on_each_member's_sign": {"agree": 4, "disagree": 0}, "on_each_pair's_order": {"agree": 6, "disagree": 0}, "mean_difference": -0.0675, "mean_absolute_difference_as_percent_of_the_mean_size": 7.0, "mean_absolute_difference_in_changes_between_members_as_percent_of_their_mean_size": 19.5}, "r²SCAN-D4 against ωB97M-V": {"on_each_member's_sign": {"agree": 4, "disagree": 0}, "on_each_pair's_order": {"agree": 6, "disagree": 0}, "mean_difference": -0.0975, "mean_absolute_difference_as_percent_of_the_mean_size": 9.5, "mean_absolute_difference_in_changes_between_members_as_percent_of_their_mean_size": 25.8}, "B2GP-PLYP-D3(BJ) against ωB97M-V": {"on_each_member's_sign": {"agree": 4, "disagree": 0}, "on_each_pair's_order": {"agree": 6, "disagree": 0}, "mean_difference": -0.0075, "mean_absolute_difference_as_percent_of_the_mean_size": 3.9, "mean_absolute_difference_in_changes_between_members_as_percent_of_their_mean_size": 11.3}, "CCSD(T) against ωB97M-V": {"on_each_member's_sign": {"agree": 2, "disagree": 0}, "on_each_pair's_order": {"agree": 1, "disagree": 0}, "mean_difference": -0.075, "mean_absolute_difference_as_percent_of_the_mean_size": 2.4, "mean_absolute_difference_in_changes_between_members_as_percent_of_their_mean_size": 12.5}}}, {"quantity": "the threshold at 0 K of dissociative ionisation, in eV", "methods_and_checks": ["A threshold is the least energy that an electron has to bring for the parts at rest, with no barrier or resonance calculated, and a negative one means that the step gives out energy. Single points in PySCF, in a triple-zeta basis with diffuse functions (quadruple zeta for CCSD(T)), on ωB97X-D3(BJ) structures, with a shared spin–orbit shift and, unless the value is vertical, zero-point energy. A member may never have been made. Each ion has the lowest form that any start reached. Other isomers weren't searched for, and may lie lower. The check that follows covers only the members that are marked as within it. On 16 measured thresholds of dissociative ionisation (of halomethanes, three hydrides and three carbonyls), ωB97M-V is off by a mean of 0.25 eV (2.1%), which passes the limit of 3% that was set beforehand, as do its trends."], "members": [{"member": "e⁻ + Si(OEt) → Si⁺ + OEt + 2 e⁻", "note": "OEt keeps 1 imaginary mode, of up to 64i cm⁻¹, which pushing the atoms that way didn't remove.", "ωB97M-V": 12.42, "PBE0-D3(BJ)": 12.56, "r²SCAN-D4": 12.65, "B2GP-PLYP-D3(BJ)": 12.55, "CCSD(T)": 12.66}, {"member": "e⁻ + Si(OEt)2 → Si(OEt)⁺ + OEt + 2 e⁻", "note": "OEt keeps 1 imaginary mode, of up to 64i cm⁻¹, which pushing the atoms that way didn't remove.", "ωB97M-V": 10.68, "PBE0-D3(BJ)": 10.72, "r²SCAN-D4": 10.73, "B2GP-PLYP-D3(BJ)": 10.78, "CCSD(T)": 10.91}, {"member": "e⁻ + Si(OEt)3 → Si(OEt)2⁺ + OEt + 2 e⁻", "note": "OEt keeps 1 imaginary mode, of up to 64i cm⁻¹, which pushing the atoms that way didn't remove.", "ωB97M-V": 10.97, "PBE0-D3(BJ)": 10.91, "r²SCAN-D4": 10.88, "B2GP-PLYP-D3(BJ)": 11.07}, {"member": "e⁻ + Si(OEt)4 → Si(OEt)3⁺ + OEt + 2 e⁻", "note": "OEt keeps 1 imaginary mode, of up to 64i cm⁻¹, which pushing the atoms that way didn't remove.", "ωB97M-V": 11.04, "PBE0-D3(BJ)": 10.89, "r²SCAN-D4": 10.86, "B2GP-PLYP-D3(BJ)": 11.03}], "agreement": {"margin": 0.05, "all methods": {"on_each_member's_sign": {"agree": 4, "disagree": 0}, "on_each_pair's_order": {"agree": 5, "disagree": 0, "too_close_to_tell": 1}}, "PBE0-D3(BJ) against ωB97M-V": {"on_each_member's_sign": {"agree": 4, "disagree": 0}, "on_each_pair's_order": {"agree": 5, "disagree": 0, "too_close_to_tell": 1}, "mean_difference": -0.0075, "mean_absolute_difference_as_percent_of_the_mean_size": 0.9, "mean_absolute_difference_in_changes_between_members_as_percent_of_their_mean_size": 18.3}, "r²SCAN-D4 against ωB97M-V": {"on_each_member's_sign": {"agree": 4, "disagree": 0}, "on_each_pair's_order": {"agree": 5, "disagree": 0, "too_close_to_tell": 1}, "mean_difference": 0.0025, "mean_absolute_difference_as_percent_of_the_mean_size": 1.2, "mean_absolute_difference_in_changes_between_members_as_percent_of_their_mean_size": 25.9}, "B2GP-PLYP-D3(BJ) against ωB97M-V": {"on_each_member's_sign": {"agree": 4, "disagree": 0}, "on_each_pair's_order": {"agree": 5, "disagree": 0, "too_close_to_tell": 1}, "mean_difference": 0.08, "mean_absolute_difference_as_percent_of_the_mean_size": 0.8, "mean_absolute_difference_in_changes_between_members_as_percent_of_their_mean_size": 7.9}, "CCSD(T) against ωB97M-V": {"on_each_member's_sign": {"agree": 2, "disagree": 0}, "on_each_pair's_order": {"agree": 1, "disagree": 0}, "mean_difference": 0.235, "mean_absolute_difference_as_percent_of_the_mean_size": 2.0, "mean_absolute_difference_in_changes_between_members_as_percent_of_their_mean_size": 0.6}}}, {"quantity": "the threshold at 0 K of dissociative attachment, with the electron on what remains, in eV", "methods_and_checks": ["A threshold is the least energy that an electron has to bring for the parts at rest, with no barrier or resonance calculated, and a negative one means that the step gives out energy. Single points in PySCF, in a triple-zeta basis with diffuse functions (quadruple zeta for CCSD(T)), on ωB97X-D3(BJ) structures, with a shared spin–orbit shift and, unless the value is vertical, zero-point energy. A member may never have been made. Each ion has the lowest form that any start reached. Other isomers weren't searched for, and may lie lower. Thresholds of attachment aren't checked against measurements."], "members": [{"member": "e⁻ + Si(OEt) → Si⁻ + OEt", "note": "OEt keeps 1 imaginary mode, of up to 64i cm⁻¹, which pushing the atoms that way didn't remove.", "ωB97M-V": 3.25, "PBE0-D3(BJ)": 2.92, "r²SCAN-D4": 2.83, "B2GP-PLYP-D3(BJ)": 3.3, "CCSD(T)": 3.14}, {"member": "e⁻ + Si(OEt)2 → Si(OEt)⁻ + OEt", "note": "OEt keeps 1 imaginary mode, of up to 64i cm⁻¹, which pushing the atoms that way didn't remove.", "ωB97M-V": 4.42, "PBE0-D3(BJ)": 3.95, "r²SCAN-D4": 3.87, "B2GP-PLYP-D3(BJ)": 4.38, "CCSD(T)": 4.37}, {"member": "e⁻ + Si(OEt)3 → Si(OEt)2⁻ + OEt", "note": "OEt keeps 1 imaginary mode, of up to 64i cm⁻¹, which pushing the atoms that way didn't remove.", "ωB97M-V": 2.91, "PBE0-D3(BJ)": 2.84, "r²SCAN-D4": 2.89, "B2GP-PLYP-D3(BJ)": 3.13}, {"member": "e⁻ + Si(OEt)4 → Si(OEt)3⁻ + OEt", "note": "OEt keeps 1 imaginary mode, of up to 64i cm⁻¹, which pushing the atoms that way didn't remove.", "ωB97M-V": 3.77, "PBE0-D3(BJ)": 3.67, "r²SCAN-D4": 3.67, "B2GP-PLYP-D3(BJ)": 3.97}], "agreement": {"margin": 0.05, "all methods": {"on_each_member's_sign": {"agree": 4, "disagree": 0}, "on_each_pair's_order": {"agree": 5, "disagree": 1}}, "PBE0-D3(BJ) against ωB97M-V": {"on_each_member's_sign": {"agree": 4, "disagree": 0}, "on_each_pair's_order": {"agree": 6, "disagree": 0}, "mean_difference": -0.243, "mean_absolute_difference_as_percent_of_the_mean_size": 6.8, "mean_absolute_difference_in_changes_between_members_as_percent_of_their_mean_size": 28.3}, "r²SCAN-D4 against ωB97M-V": {"on_each_member's_sign": {"agree": 4, "disagree": 0}, "on_each_pair's_order": {"agree": 5, "disagree": 1}, "mean_difference": -0.272, "mean_absolute_difference_as_percent_of_the_mean_size": 7.6, "mean_absolute_difference_in_changes_between_members_as_percent_of_their_mean_size": 37.8}, "B2GP-PLYP-D3(BJ) against ωB97M-V": {"on_each_member's_sign": {"agree": 4, "disagree": 0}, "on_each_pair's_order": {"agree": 6, "disagree": 0}, "mean_difference": 0.107, "mean_absolute_difference_as_percent_of_the_mean_size": 3.6, "mean_absolute_difference_in_changes_between_members_as_percent_of_their_mean_size": 18.4}, "CCSD(T) against ωB97M-V": {"on_each_member's_sign": {"agree": 2, "disagree": 0}, "on_each_pair's_order": {"agree": 1, "disagree": 0}, "mean_difference": -0.08, "mean_absolute_difference_as_percent_of_the_mean_size": 2.1, "mean_absolute_difference_in_changes_between_members_as_percent_of_their_mean_size": 5.1}}}]}